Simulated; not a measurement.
{"formula": "Ca8Pt2Bi", "space_group": "C2/m", "property": "Bader charges", "method": {"name": "r²SCAN, with Bader's analysis of the density", "program": "our DFT code", "known_error": "In our tests on over 100 crystals, our DFT code's and VASP's mean charges of an element differed by 0.01 e in the median, and by about 0.3 e at most, in perchlorates, where our DFT code's match a calculation with all the electrons."}, "notes": ["A Bader charge is not an oxidation state: in a salt it's usually smaller, and in an alloy it also counts how the atoms share the space.", "Our own script averages the atoms' charges, and gives any maximum of the density on a bond between two like atoms of a non-metal or metalloid to those atoms.", "Electrons between the atoms, as in an electride, count as an atom's unless the density has a maximum there.", "The values leave out spin–orbit coupling."], "structure": {"cell": {"a": 9.247, "b": 13.501, "c": 5.631, "beta": 103.1}, "sites": [["Ca", "4g", 0, 0.2467, 0], ["Ca", "4i", 0.3827, 0, 0.2063], ["Ca", "8j", 0.1973, 0.1369, 0.5839], ["Pt", "4h", 0, 0.3157, 0.5], ["Bi", "2a", 0, 0, 0]], "relaxed_in": "r²SCAN", "starting_structure": "a calculated one from the Alexandria database"}, "values": {"mean_charges_e": {"Ca": 1.18, "Pt": -3.53, "Bi": -2.38}, "mean_basin_volumes_Å3": {"Ca": 19.0, "Pt": 61.6, "Bi": 67.3}}, "ground_state": {"method": "r²SCAN", "program": "our DFT code", "energy_above_hull_meV_per_atom": 76, "magnetic_order": "none"}, "run_times": {"this_property": ["Our DFT code, r²SCAN single point with Bader charges (11 atoms, 288 k-points): 19 s on 16 vCPUs (AMD EPYC)."]}}